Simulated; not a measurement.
{"formula": "Li2Sr3Mg2Bi4", "space_group": "P-3m1", "property": "band gap", "method": {"name": "HSE06, without phonons or spin–orbit coupling, but for the values that name the coupling", "program": "dft", "known_error": "In our tests on 56 compounds of Tl, Pb or Bi, HSE06 without spin–orbit coupling missed the measured gap by 0.5 eV on average, and was usually too wide."}, "notes": ["The change that spin–orbit coupling makes to the gap is from HSE06 made self-consistent with it.", "The gap with the coupling is the one to compare with measurement.", "In our tests on 16 gaps under 4 eV, HSE06 with the coupling was 0.2 eV narrower than measured on average, and it can be 1 eV narrower in an ionic crystal.", "The remaining notes are on the crystal's structure and ground state.", "The ground state's two gaps alone don't show whether spin–orbit coupling has inverted the bands."], "caution": "Some of these results are doubtful; see the notes after them.", "values": {"band_gap_eV": 1.12, "gap_type": "direct", "valence_top_at": "Γ", "conduction_bottom_at": "Γ", "least_direct_gap_eV": 1.12, "band_gap_with_spin_orbit_eV": 0.51, "least_direct_gap_with_spin_orbit_eV": 0.51}, "structure": {"cell": {"a": 4.831, "c": 16.479}, "sites": [["Li", "2d", "1/3", "2/3", 0.1289], ["Sr", "1a", 0, 0, 0], ["Sr", "2c", 0, 0, 0.2611], ["Mg", "2d", "1/3", "2/3", 0.561], ["Bi", "2d", "1/3", "2/3", 0.3814], ["Bi", "2d", "1/3", "2/3", 0.8702]], "relaxed_in": "r²SCAN+rVV10", "starting_structure": "a calculated one from the Alexandria database"}, "ground_state": {"method": "r²SCAN+rVV10", "program": "dft", "energy_above_hull_meV_per_atom": 8, "band_gap_eV": 1.06, "band_gap_with_spin_orbit_eV": 0.48, "magnetic_order": "none"}, "notes_on_the_results": {"notes": ["In so narrow a gap the coupling may have inverted the bands, which this calculation doesn't check."]}, "run_times": {"this_property": ["HSE06 single point (11 atoms, 72 k-points): 34 s on 16 vCPUs (Intel Xeon).", "HSE06 single point with band energies, 2 runs (11 atoms, bands at 2 k-points): 31 s (16 k-points) and 47 s (36 k-points) on 16 vCPUs (Intel Xeon).", "HSE06+SOC single point (11 atoms, 36 k-points): 2.5 min on 16 vCPUs (Intel Xeon).", "Together these used 70 vCPU-minutes."]}}